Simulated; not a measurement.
{"material": "amorphous SiO₂/largely crystalline HfO₂ with an oxide layer of 50% Tm and 50% Zr", "family": "dipole layers between amorphous silica and largely crystalline hafnia", "design": {"dopant": "Tm", "codopant": "Zr", "share": 50}, "added_cations_1e14_per_cm2": {"Tm": 3.63, "Zr": 3.63}, "method": "Learned potentials made this structure. NEP89 quenched the two films, and PET-MAD relaxed them, and then, with every mass set to 25 u, melted the middle of the stack at 5000 K, held it at 3200 K for 4.5 ps, cooled it to 1400 K in 9 ps and then to 100 K, and relaxed it. r²SCAN in our DFT code at 500 eV (PAW, Γ point, dipole correction) then relaxed it for up to 12 steps, towards 0.12 eV/Å. Atoms tagged 0 stayed where the potentials put them, and those tagged 2 moved as one body. The undoped stacks' and crystalline oxides' values were calculated beforehand in our DFT code, with the same PAW files. A threshold shift is the vacuum step of a blank, which is the same stack with a layer of HfO₂, less this stack's. The learned potential is poor for open 4f shells, so it melted Lu in place of Tm, and only the DFT relaxation tells the two apart. There Tm is trivalent, with its 4f electrons held in the core, so their levels are left out of the gap.", "check_against_measurements": "This method missed its check: for six elements, differences between mean shifts were 0.32 V off, where 0.25 was allowed and predicting no change gives 0.44. That supports a large change's direction, and not its size. The other quantities are unchecked. No measured shift was compared for Tm. No measured shift was compared for Zr.", "limits": "There is no silicon channel, gate metal or fixed charge, and the layer was put at the interface by hand. The potentials have no explicit long-range electrostatics. PET-MAD's energies favour large dipoles more than r²SCAN's do, so it probably exaggerates differences between layers. The slab's free faces can set its gap. The melt's height is fixed by an assumed volume for each oxide, which the added thickness mostly repeats.", "note": "This is one small glass. Its step scatters from glass to glass by 0.6 to 1.2 V, depending on the layer, so only the mean of many is a prediction. A state's shares are as our DFT code divides it among the atoms, and another division would give other shares.", "caution": "Some of these results are doubtful; see the notes after them.", "zero_of_the_shifts": "The blank only adds HfO₂ to HfO₂, which should shift nothing, yet its vacuum step lies 0.26 ± 0.05 V from that of the stack with no layer, for an unknown cause. So the zero of these shifts is unsure by about that much, and those from the blank were mostly more negative than the measured ones. This layer's mean shift is negative from the blank and positive from the stack with no layer, so the calculation doesn't show which way it moves a threshold.", "threshold_shift_of_all_cells_V": {"mean": -0.135, "standard_error": 0.071, "cells": 128, "mean_from_the_stack_with_no_layer": 0.13}, "r2SCAN": {"vacuum_step_hafnia_less_silica_eV": -1.439, "slab_gap_eV": 4.274, "highest_filled_state_shares": {"Si": 0.01, "O": 0.94, "Hf": 0.01, "Tm": 0.01, "Zr": 0.04}, "lowest_empty_state_shares": {"Si": 0.01, "O": 0.32, "Hf": 0.08, "Tm": 0.01, "Zr": 0.58}, "threshold_shift_V": -0.643, "largest_force_left_eV_per_angstrom": 0.993, "dopants": {"Tm": {"effective_coordination_number": 4.85, "oxygen_bond_angstrom": 2.175, "share_of_its_oxygens_on_Si": 0.72, "share_of_its_oxygens_on_Hf": 0.28}, "Zr": {"effective_coordination_number": 5.65, "oxygen_bond_angstrom": 2.117, "share_of_its_oxygens_on_Si": 0.32, "share_of_its_oxygens_on_Hf": 0.58}}, "Si_O_Si_bridges": 39, "oxygens_on_one_Si": 18, "O_O_bonds": 0}, "structure_from_the_learned_potentials": {"cell_angstrom": [10.5, 10.5, 29.0], "elements": "Si Si Si O O Si O Si O O O O O Si O Si O Si O O O Si O O Si O O O O O Si Si Si O Si Si O Si O O O O Si O Si O O O O O Si Si O O O Si Si O O O Si O O Si O O O O O O O O Hf O O O Hf O O O O O O O O O O O Hf Hf O O O O Hf O Hf Hf Hf Hf Hf O O O O Hf O Hf O Hf Hf O O O O Hf O O Hf O Hf Hf Hf O O Hf Hf O Hf Hf O O O O Hf O O O O O O O O O Tm O O O Tm O O O O O Tm Zr O Tm O Zr Zr O O Zr O O", "tags": "1000001001111010101000100000111111001100000110100011111111101111011010001222122122122221111112211121212112121222112111222112211122122121112212211111111111111111111111", "positions_angstrom": [[4.616, 7.551, 11.295], [4.351, 6.326, 8.792], [2.448, 8.462, 7.944], [2.838, 4.144, 6.103], [7.627, 9.33, 5.246], [5.653, 1.527, 7.693], [5.173, 0.704, 9.003], [7.677, 0.293, 5.94], [6.146, 0.677, 6.374], [4.559, 4.136, 11.422], [6.067, 6.99, 11.698], [3.876, 6.495, 10.31], [5.188, 1.105, 12.367], [7.079, 5.138, 6.046], [7.318, 10.092, 11.138], [1.261, 4.443, 6.353], [2.1, 4.147, 10.326], [0.442, 7.311, 6.294], [4.713, 8.978, 10.523], [1.574, 8.473, 6.56], [0.241, 3.421, 5.552], [9.214, 2.897, 5.868], [8.615, 7.184, 12.316], [8.537, 1.519, 5.209], [8.112, 7.9, 5.876], [5.745, 7.101, 8.634], [7.882, 7.853, 7.497], [10.353, 6.924, 7.745], [10.048, 3.718, 10.202], [9.655, 10.404, 12.129], [0.039, 7.585, 9.275], [8.935, 10.105, 10.684], [7.766, 6.905, 16.341], [0.364, 6.189, 10.066], [7.291, 6.694, 8.486], [4.309, 4.074, 6.782], [3.682, 7.627, 12.593], [6.764, 0.529, 12.366], [3.362, 9.729, 8.292], [4.557, 2.524, 7.094], [8.149, 4.062, 5.484], [8.451, 0.153, 7.358], [8.473, 1.536, 8.226], [9.506, 8.733, 9.932], [4.093, 10.208, 9.662], [7.405, 5.312, 7.638], [1.418, 8.437, 9.198], [3.285, 7.091, 7.858], [7.002, 2.208, 8.296], [9.685, 7.836, 5.441], [2.78, 6.586, 13.475], [7.552, 6.368, 11.489], [7.963, 6.476, 9.906], [6.458, 7.104, 15.408], [7.539, 4.767, 11.897], [10.063, 3.476, 14.807], [3.508, 1.028, 12.265], [9.022, 0.948, 9.687], [2.466, 5.178, 12.707], [4.376, 4.826, 8.216], [2.99, 4.024, 11.665], [9.631, 8.666, 14.817], [2.851, 2.517, 12.387], [0.716, 4.618, 9.59], [0.984, 4.418, 7.973], [3.184, 0.494, 10.759], [0.735, 1.767, 17.786], [9.368, 2.627, 7.466], [1.446, 7.345, 13.907], [7.318, 6.586, 5.311], [1.026, 5.926, 5.716], [5.529, 4.662, 5.856], [1.049, 9.932, 19.641], [3.797, 6.385, 21.968], [6.284, 1.139, 23.727], [3.797, 9.884, 21.97], [9.219, 4.737, 17.948], [6.326, 6.385, 21.77], [1.079, 6.381, 21.791], [5.837, 2.607, 18.121], [6.283, 4.636, 23.725], [3.485, 1.131, 23.788], [8.935, 2.833, 18.711], [8.724, 8.133, 23.791], [1.039, 4.632, 23.748], [6.284, 8.142, 23.72], [9.053, 2.878, 21.976], [10.206, 4.646, 20.103], [3.602, 4.909, 18.801], [0.981, 3.036, 19.614], [5.021, 8.171, 19.96], [5.304, 1.07, 20.163], [0.657, 0.133, 15.335], [6.326, 9.892, 21.766], [2.336, 6.382, 23.371], [0.154, 1.149, 20.178], [3.827, 8.355, 17.997], [0.94, 6.277, 19.678], [10.171, 1.13, 22.271], [9.281, 1.064, 17.733], [7.577, 9.883, 23.355], [2.658, 6.792, 18.769], [1.08, 9.883, 21.79], [2.94, 10.004, 18.945], [5.089, 4.763, 20.085], [2.335, 2.881, 23.37], [9.205, 6.404, 15.784], [10.168, 4.63, 22.273], [10.16, 6.637, 18.112], [7.577, 6.383, 23.358], [2.336, 9.882, 23.371], [9.053, 9.881, 21.974], [0.351, 8.161, 20.202], [1.835, 8.565, 16.852], [6.328, 2.881, 21.768], [7.036, 2.701, 19.671], [5.79, 4.183, 14.667], [4.988, 6.458, 17.898], [7.576, 2.879, 23.357], [3.484, 8.132, 23.787], [4.915, 4.635, 22.252], [5.057, 5.504, 15.817], [6.479, 6.334, 19.5], [1.081, 2.876, 21.789], [3.799, 2.884, 21.972], [6.62, 9.618, 19.713], [2.066, 2.92, 16.72], [9.622, 2.15, 13.96], [4.914, 8.136, 22.249], [4.916, 1.134, 22.251], [7.427, 5.786, 17.479], [1.04, 8.134, 23.748], [8.723, 4.629, 23.789], [7.627, 7.947, 19.696], [10.169, 8.132, 22.273], [7.64, 4.674, 19.607], [7.825, 0.721, 19.235], [9.277, 3.622, 16.227], [1.04, 1.134, 23.748], [8.726, 1.129, 23.79], [3.049, 0.112, 13.512], [9.054, 6.382, 21.979], [3.483, 4.634, 23.786], [3.265, 1.199, 16.464], [9.158, 3.279, 11.972], [2.968, 2.672, 18.85], [7.463, 2.005, 12.251], [7.997, 8.393, 16.947], [9.959, 6.749, 13.755], [1.156, 3.392, 15.095], [10.144, 9.758, 18.155], [7.11, 10.318, 13.81], [3.657, 6.264, 14.797], [8.336, 0.484, 16.095], [5.978, 3.54, 12.716], [4.392, 1.25, 18.367], [0.971, 4.319, 17.925], [6.498, 9.498, 15.825], [5.567, 9.934, 17.956], [9.426, 0.093, 14.192], [10.31, 8.276, 16.727], [2.223, 4.668, 20.197], [9.8, 4.59, 13.644], [2.557, 10.07, 15.383], [3.658, 4.284, 16.849], [4.278, 8.992, 16.072]]}, "structure_after_r2SCAN": {"cell_angstrom": [10.5, 10.5, 29.0], "elements": "Si Si Si O O Si O Si O O O O O Si O Si O Si O O O Si O O Si O O O O O Si Si Si O Si Si O Si O O O O Si O Si O O O O O Si Si O O O Si Si O O O Si O O Si O O O O O O O O Hf O O O Hf O O O O O O O O O O O Hf Hf O O O O Hf O Hf Hf Hf Hf Hf O O O O Hf O Hf O Hf Hf O O O O Hf O O Hf O Hf Hf Hf O O Hf Hf O Hf Hf O O O O Hf O O O O O O O O O Tm O O O Tm O O O O O Tm Zr O Tm O Zr Zr O O Zr O O", "tags": "1000001001111010101000100000111111001100000110100011111111101111011010001222122122122221111112211121212112121222112111222112211122122121112212211111111111111111111111", "positions_angstrom": [[4.718, 7.575, 11.294], [4.351, 6.326, 8.792], [2.448, 8.462, 7.944], [2.838, 4.144, 6.103], [7.627, 9.33, 5.246], [5.653, 1.527, 7.693], [5.19, 0.706, 9.004], [7.677, 0.293, 5.94], [6.146, 0.677, 6.374], [4.551, 4.479, 11.6], [6.175, 6.999, 11.671], [3.893, 6.584, 10.306], [5.233, 1.045, 12.204], [7.079, 5.138, 6.046], [7.329, 10.011, 10.924], [1.261, 4.443, 6.353], [2.107, 4.238, 10.398], [0.442, 7.311, 6.294], [4.749, 9.03, 10.553], [1.574, 8.473, 6.56], [0.241, 3.421, 5.552], [9.214, 2.897, 5.868], [8.774, 6.92, 12.281], [8.537, 1.519, 5.209], [8.112, 7.9, 5.876], [5.745, 7.101, 8.634], [7.882, 7.853, 7.497], [10.353, 6.924, 7.745], [10.078, 3.702, 10.069], [9.748, 10.281, 11.893], [0.055, 7.57, 9.244], [8.942, 10.054, 10.52], [8.318, 6.657, 15.828], [0.38, 6.204, 10.097], [7.291, 6.694, 8.486], [4.309, 4.074, 6.782], [3.809, 7.675, 12.63], [6.805, 0.406, 12.19], [3.362, 9.729, 8.292], [4.557, 2.524, 7.094], [8.149, 4.062, 5.484], [8.451, 0.153, 7.358], [8.473, 1.536, 8.226], [9.477, 8.698, 9.769], [4.102, 10.212, 9.643], [7.405, 5.312, 7.638], [1.434, 8.42, 9.208], [3.285, 7.091, 7.858], [7.002, 2.208, 8.296], [9.685, 7.836, 5.441], [3.093, 6.595, 13.616], [7.619, 6.246, 11.452], [8.004, 6.458, 9.873], [6.93, 6.895, 15.01], [7.571, 4.621, 11.726], [10.522, 3.238, 14.432], [3.542, 1.057, 12.148], [9.062, 0.979, 9.658], [2.357, 5.377, 12.761], [4.376, 4.826, 8.216], [3.003, 4.181, 11.74], [9.977, 8.436, 14.245], [3.018, 2.6, 12.33], [0.744, 4.643, 9.571], [0.984, 4.418, 7.973], [3.141, 0.543, 10.661], [1.297, 1.492, 17.348], [9.368, 2.627, 7.466], [1.889, 7.361, 14.384], [7.318, 6.586, 5.311], [1.026, 5.926, 5.716], [5.529, 4.662, 5.856], [1.571, 9.704, 19.01], [4.396, 6.176, 21.508], [6.883, 0.93, 23.267], [4.396, 9.676, 21.51], [9.756, 4.52, 17.546], [6.926, 6.177, 21.31], [1.679, 6.172, 21.331], [6.353, 2.446, 17.698], [6.882, 4.428, 23.265], [4.084, 0.922, 23.328], [9.543, 2.609, 18.335], [9.323, 7.924, 23.331], [1.638, 4.423, 23.288], [6.883, 7.933, 23.26], [9.653, 2.669, 21.516], [10.756, 4.462, 19.656], [4.164, 4.66, 18.434], [1.479, 2.788, 19.172], [5.593, 7.977, 19.551], [5.914, 0.885, 19.709], [0.901, -0.296, 15.203], [6.925, 9.683, 21.306], [2.935, 6.174, 22.911], [0.723, 0.899, 19.716], [4.315, 8.189, 17.744], [1.482, 6.09, 19.208], [10.77, 0.921, 21.811], [9.803, 0.872, 17.254], [8.176, 9.674, 22.895], [3.221, 6.544, 18.326], [1.68, 9.674, 21.33], [3.601, 9.91, 18.683], [5.686, 4.532, 19.671], [2.935, 2.672, 22.91], [9.763, 6.188, 15.275], [10.768, 4.421, 21.813], [10.706, 6.416, 17.63], [8.176, 6.174, 22.898], [2.935, 9.674, 22.911], [9.652, 9.672, 21.514], [0.926, 7.966, 19.722], [2.249, 8.65, 16.97], [6.928, 2.672, 21.308], [7.581, 2.49, 19.219], [6.314, 3.866, 14.502], [5.562, 6.227, 17.55], [8.176, 2.671, 22.897], [4.083, 7.924, 23.327], [5.514, 4.426, 21.792], [5.644, 5.272, 15.584], [7.054, 6.132, 19.074], [1.68, 2.668, 21.329], [4.398, 2.675, 21.512], [7.203, 9.44, 19.261], [2.576, 2.742, 16.311], [10.088, 1.906, 13.599], [5.513, 7.927, 21.789], [5.516, 0.926, 21.791], [7.963, 5.538, 16.96], [1.639, 7.925, 23.288], [9.322, 4.421, 23.329], [8.179, 7.757, 19.212], [10.769, 7.924, 21.813], [8.21, 4.481, 19.13], [8.355, 0.544, 18.761], [9.758, 3.32, 15.861], [1.64, 0.925, 23.288], [9.326, 0.92, 23.33], [3.071, 0.104, 13.348], [9.653, 6.173, 21.519], [4.082, 4.425, 23.326], [3.733, 0.971, 16.091], [9.228, 3.072, 11.785], [3.483, 2.461, 18.432], [7.525, 1.856, 12.126], [8.572, 8.13, 16.46], [10.505, 6.506, 13.247], [1.62, 3.206, 14.698], [10.47, 9.539, 17.735], [7.202, 10.132, 13.557], [4.185, 5.982, 14.556], [8.659, 0.255, 15.715], [6.018, 3.4, 12.55], [4.91, 1.053, 17.958], [1.458, 4.06, 17.473], [6.885, 9.191, 15.49], [6.098, 9.709, 17.52], [9.68, -0.13, 13.928], [10.768, 8.11, 16.212], [2.744, 4.454, 19.747], [10.144, 4.359, 13.303], [2.903, 9.817, 15.186], [4.167, 4.066, 16.482], [4.598, 8.717, 15.76]]}, "notes_on_the_results": {"known_limit": "Where our DFT code holds a lanthanide's 4f shell in the core, it uses pslibrary's PAW files with an added f projector. That projector was set by agreement with VASP, so a repeat in VASP isn't wholly independent. "}, "run_times": ["melt and quench of 2 cells with the learned potential PET-MAD, 64 runs (166 atoms): 2,627 to 6,850 s each on 4 vCPUs (AMD EPYC, Intel Xeon).", "r²SCAN relaxation in our DFT code, 128 runs (166 atoms): 137 to 1,995 s each on 16 vCPUs (AMD EPYC, Intel Xeon).", "HSE06 single point in our DFT code, 4 runs (166 atoms): 693 to 1,357 s each on 16 vCPUs (AMD EPYC, Intel Xeon)."]}